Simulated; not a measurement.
{"step": "SiBr4* → SiBr3* + Br*", "face": "C49-TiSi₂(021)", "about": "Part of a network of reactions for the thermal atomic layer deposition of TiSi2 on itself. The slab was cut from the crystal at rev-vdW-DF2's lattice (a = 3.537, b = 13.585, c = 3.572 Å), and is 8.6 Å thick, with its lowest 56% of atoms held and Si outermost. In rev-vdW-DF2 it had the lowest surface energy, by only 0.1%, of 34 endings of 9 low-index faces that aren't polar, each in its smallest cell, at chemical potentials midway between those of the film's equilibria with its two neighbouring solids. In rev-vdW-DF2's tests of this slab with Cl, CO and an adatom, a finer k-mesh than the energies' moved an energy of adsorption by up to 0.010 eV (0.7%), a wider cell (where the site was the same) by 0.01 eV (0.8%), and more held layers by 0.04 eV (3.3%), where the percentages are of those energies' mean size. By rev-vdW-DF2's static energies this ending would take up more Si even at the film's Si-poor limit, so a lone fragment here binds to a face that would probably be partly covered. The solid TiSi2 of a cycle's reactions is the usual form, against which this one's static energy is -0.015 eV an atom in rev-vdW-DF2. The film is taken to be this form of the crystal, though it may grow in another, or be amorphous.", "method": "Plane-wave PAW DFT in our DFT code. rev-vdW-DF2 made the structures and vibrations, from starts that learned potentials proposed, and r²SCAN+rVV10, optB88-vdW and RPBE are single points on those structures. optB88-vdW is close kin to rev-vdW-DF2, so their agreement shows little, and RPBE has no dispersion, so it binds large fragments too weakly. A star marks what is adsorbed. Each fragment is alone in its cell on a clean face, where a film that grows is crowded and rough. Energies are electronic, with no zero-point energy unless they say so. The slab is Ti30Si60, with its lowest 50 atoms held, in a cell of 1.36 nm² by 27.5 Å, with a dipole correction. Its k-mesh is 2×2 shifted for structures and 3×3 for energies, which are extrapolated from a Gaussian smearing of 0.2 eV. Each energy had a search for lower electronic states. rev-vdW-DF2's also tested for a magnet, and the other methods have spin only where it found one. Wavenumbers are with the slab held still, so by the reduced mass the stretch of a bond to one of its atoms is too low, by up to about half where that atom is much the lighter. Reactants and products are each at their lowest found, and apart, from runs that aren't among those timed here. For a metal complex that any cycle doses, a whole silane, H2, O2, O3 and N2O, that is only among the forms in which it lands from the gas. Free molecules and solids were relaxed in rev-vdW-DF2 too, in cells and meshes of their own, and each method has one cutoff for them and the slab. Atoms count as bonded within 1.22 times the sum of their covalent radii plus 0.1 Å, and hollows of different stacking aren't told apart.", "search": "The learned potential PET-MAD began 18 scans and 40 guesses with the bonds half made, and refined the lowest, which it also tried at 24 other places. Another learned potential climbed from 32 copies of the lowest tops. DFT tried 3 of the lowest paths, and a lower one may exist. Moves between sites and conformers are taken to be faster than the step. One calculator jumped between all these structures, which is the likely cause of any warning on its trajectory's energy.", "known_errors": ["Against 15 barriers of small molecules on Ru, Rh, Ir and NiAl, derived from measurements (three are those of functionals that match molecular beams, one of them RPBE), the mean absolute error was 0.41 eV (46% of the mean size) in rev-vdW-DF2, 0.50 (55%) in r²SCAN+rVV10, 0.35 (39%) in optB88-vdW and 0.16 (18%) in RPBE. On average rev-vdW-DF2 put the 7 from the gas 0.56 eV (77%) too low, the 5 splittings on the surface 0.29 eV (31%) too low and the 3 recombinations 0.28 eV (22%) too high. In rev-vdW-DF2, 29 differences between them of over 0.2 eV (0.87 on average) were 58% off, and 86% had the right sign. So rev-vdW-DF2 missed our pass mark (0.2 eV and 25%, with differences under 50% off and 85% right in sign). RPBE met it. Trends between faces are barely tested. No measured case had a halogen, a precursor or a large ligand, or was on Mo or a silicide.", "A random 162 steps were searched again on PET-MAD alone, about three times as hard and from another seed. In rev-vdW-DF2 its top was over 0.1 eV lower (about 14% of a typical barrier) in 24, and that much higher in 11. Only 10 of the lower ones were converged saddles that lead to the products, and those were at most 0.5 eV lower.", "As a test of the program alone, VASP made r²SCAN+rVV10 single points on the same structures for 1099 steps of smaller fragments without spin. Its barriers differed from our DFT code's by a mean 0.004 eV (0.6% of their mean size), and by at most 0.03."], "outcome": "The top is a saddle that was converged on DFT's forces, with a negative curvature along its mode. DFT relaxations from its two sides gave the structures before and after it. Those could stop at 0.05 eV/Å, so either may be a shelf and no true minimum.", "top_above_the_reactants_eV": {"rev-vdW-DF2": 0.19, "r²SCAN+rVV10": 0.45, "optB88-vdW": 0.22, "RPBE": 0.52, "range": "0.33 eV, 96% of their mean size (0.26 eV without RPBE)"}, "top_above_the_free_molecule_eV": {"rev-vdW-DF2": -0.26, "r²SCAN+rVV10": 0.0, "optB88-vdW": -0.34, "RPBE": 0.74, "range": "1.08 eV, 322% of their mean size (0.34 eV without RPBE)", "signs": "differ, but only by RPBE's"}, "reaction_energy_eV": {"rev-vdW-DF2": -1.4, "r²SCAN+rVV10": -1.52, "optB88-vdW": -1.34, "RPBE": -0.78, "range": "0.74 eV, 59% of their mean size (0.18 eV without RPBE)", "signs": "agree"}, "rates": {"about": "By transition-state theory, at kT/h over the highest in free energy of the top and the two sides, with no tunnelling, diffusion or count of equivalent paths. Where two fragments meet, a constant is per site, and is to be multiplied by both coverages. The adsorbate's atoms vibrate harmonically on a rigid slab, with imaginary modes and those under 50 cm⁻¹ raised to that, which understates the entropy of what is loosely bound.", "°C": [200, 300, 400], "forward": {"rev-vdW-DF2_zero_point_change_to_the_top_eV": -0.03, "rev-vdW-DF2_prefactor_over_the_top_at_300_°C_per_s": "7.7e+12", "log10_rate_constant_per_s": {"rev-vdW-DF2": [11.1, 11.5, 11.7], "r²SCAN+rVV10": [8.4, 9.2, 9.8], "optB88-vdW": [10.8, 11.2, 11.5], "RPBE": [7.6, 8.6, 9.3], "range": [3.5, 2.9, 2.4], "range_without_RPBE": [2.7, 2.3, 1.9]}}, "backward": {"rev-vdW-DF2_zero_point_change_to_the_top_eV": -0.02, "rev-vdW-DF2_prefactor_over_the_top_at_300_°C_per_s": "6.7e+12", "log10_rate_constant_per_s": {"rev-vdW-DF2": [-4.0, -1.0, 1.1], "r²SCAN+rVV10": [-7.9, -4.3, -1.7], "optB88-vdW": [-3.6, -0.7, 1.3], "RPBE": [-0.9, 1.6, 3.2], "range": [7.0, 5.9, 4.9], "range_without_RPBE": [4.3, 3.6, 3.0]}}, "from_the_gas": {"about": "Of an ideal gas that is trapped at every collision, and then either leaves or takes this step, on 15 sites a nm².", "collisions_per_site_and_s_at_10_Pa": [4300.0, 3900.0, 3600.0], "log10_chance_per_collision": {"rev-vdW-DF2": [-1.3, -1.6, -1.8], "r²SCAN+rVV10": [-4.1, -3.9, -3.7], "optB88-vdW": [-0.6, -0.9, -1.2], "RPBE": [-11.9, -10.4, -9.2], "range": [11.3, 9.5, 8.0], "range_without_RPBE": [3.5, 3.0, 2.5]}}}, "in_rev-vdW-DF2": {"apart": {"SiBr4*": "no bond to the slab", "Br*": "Br to 1 Si and 1 Ti", "SiBr3*": "Si to 1 Si"}, "along_the_path": {"before": {"eV_against_the_top_on_the_structures_mesh": -0.18, "parting_Br1–Si2_Å": 2.21, "bonded": "no bond to the slab"}, "top": {"eV_against_the_top_on_the_structures_mesh": 0.0, "parting_Br1–Si2_Å": 2.67, "bonded": "Br to 1 Si and 1 Ti"}, "after": {"eV_against_the_top_on_the_structures_mesh": -0.36, "parting_Br1–Si2_Å": 3.52, "bonded": "Br to 1 Si and 1 Ti; Br to 1 Si (×2)"}}, "at_the_top": {"bonds_to_the_slab_Å": {"Br1–Si(s)": [2.57], "Br1–Ti(s)": [2.71]}, "own_bonds_Å": {"Br1–Si2": 2.67, "Si2–Br3": 2.25, "Si2–Br4": 2.31, "Si2–Br5": 2.31}, "bader_charge_e": -0.53, "bader_charges_e": {"Br1": -0.43, "Si2": 1.66, "Br3": -0.6, "Br4": -0.58, "Br5": -0.58}, "work_function_eV": {"clean": 4.95, "with_it": 5.21}, "d_band_centre_of_the_bonded_atoms_when_clean_eV": 1.01, "largest_move_of_a_slab_atom_Å": 0.23, "wavenumbers_cm-1": "38i 15 16 31 31 46 55 83 87 99 124 139 323 359 411", "structure_Å": "Br1 0.00 0.00 1.56; Si2 1.29 1.49 3.35; Br3 0.89 1.04 5.52; Br4 0.83 3.73 3.06; Br5 3.58 1.34 3.07; Ti(s) 0.70 0.82 -0.93; Si(s) -1.11 -1.27 -0.39"}}, "notes": ["SiBr4* is taken as it lands from the gas, with no full bond from its Si to the slab. A form with one may be much lower, and may be the one in which it lands on another face.", "In RPBE the reactant lies above the free molecule at this structure, so that method's rates here mean little."], "run_times": ["a search for a fragment's poses with the learned potential PET-MAD (95 atoms): 432 s on 16 vCPUs (AMD EPYC).", "a search for a step's saddles with the learned potential PET-MAD (95 atoms): 1,357 s on 16 vCPUs (AMD EPYC).", "rev-vdW-DF2 search for a saddle and its ends in our DFT code, with the learned potential PET-MAD choosing the steps, 2 runs (95 atoms): 541 to 583 s each on 16 vCPUs (AMD EPYC, Intel Xeon).", "rev-vdW-DF2 relaxation of a slab in our DFT code (90 atoms): 52 s on 16 vCPUs (Intel Xeon).", "rev-vdW-DF2 single point on a slab in our DFT code, with a search for lower electronic states, 3 runs (90 to 95 atoms): 22 to 358 s each on 16 vCPUs (AMD EPYC).", "r²SCAN+rVV10 single point on a slab in our DFT code, with a search for lower electronic states, 2 runs (90 to 95 atoms): 124 to 150 s each on 16 vCPUs (AMD EPYC).", "optB88-vdW single point on a slab in our DFT code, with a search for lower electronic states, 2 runs (90 to 95 atoms): 68 to 149 s each on 16 vCPUs (Intel Xeon).", "RPBE single point on a slab in our DFT code, with a search for lower electronic states, 2 runs (90 to 95 atoms): 37 to 38 s each on 16 vCPUs (AMD EPYC).", "searches for saddles and their ends with a learned potential, and not DFT (95 atoms): 21 s on one shared H100.", "rev-vdW-DF2 force constants of an adsorbate by finite differences in our DFT code (95 atoms): 382 s on 16 vCPUs (AMD EPYC)."]}